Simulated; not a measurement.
{"material": "Sb₂Te₃ on BiBrTe", "family": "stacked monolayers of unlike semiconductors", "design": {"first": "BiBrTe", "second": "Sb2Te3"}, "what": "The band offsets of one monolayer on another. The barrier for an electron is the second sheet's conduction edge less the first's, and for a hole the first's valence edge less the second's. Where a sheet's two faces are of different elements, the one named last faces the other sheet. A polar sheet's free structure may be given either way up. No sheet's stability was tested. Structures are Cartesian, in Å.", "method": "The programs are VASP 6.6.1 (our patched build r9) and our DFT code, both without spin polarisation. Each free sheet is relaxed in r²SCAN+rVV10 in VASP, within its structure type, after a rough relaxation in PBEsol. Its band edges against the vacuum are from HSE06 in VASP, plus a shift by spin–orbit coupling. Its r²SCAN edges, which are given for comparison, are also VASP's, without the coupling. For BiBrTe, the spin–orbit shift is the difference between HSE06's bands with and without the coupling, in our DFT code. That sheet's bands are then interpolated onto a finer k-mesh, with the help of r²SCAN's bands with the coupling, also from our DFT code. The rise in the vacuum level across BiBrTe is from HSE06 in VASP, plus what the coupling adds to it in our DFT code's HSE06. For Sb₂Te₃, the spin–orbit shift is from r²SCAN in VASP. A slightly strained common cell gives the spacing, the binding and the dipole that joining makes, which is added to the offsets. The stack is relaxed in r²SCAN+rVV10 in VASP, with no dipole correction. Its binding and dipole are from single points in r²SCAN+rVV10 in our DFT code, with a dipole correction and without spin–orbit coupling. The common cell stands for a twisted or incommensurate stack, on which the spacing and binding depend. The sheets' mixing of states and screening of each other are left out, as are excitons, and an alloy is one ordered cell. The check against measurements used only VASP, with spin–orbit shifts from r²SCAN, so the steps in our DFT code are untested against measurement.", "check_against_measurements": {"summary": "No barrier for electrons was scored against a measurement in this family. Five between dichalcogenides of Mo, W or Pt were missed by 0.07 eV on average (Baranowski 2017, Li 2021, Catanzaro 2023, Zhao 2024, Zhang 2025). The one that was found for another sheet, from MoS₂ into BN, is converted from two measurements for holes that disagree (Xing 2020, Huberich 2026), and the calculation is 1.3 eV under their mean. The barrier for holes failed its check, mostly through doubtful measurements that it missed by up to 2.8 eV, as from WSe₂ into SnS₂ (Zribi 2019). It was 0.4 to 0.5 eV too small into BN from three dichalcogenides (Ulstrup 2019, Sushko 2020, Magorrian 2022), and 0.4 too large from MoSe₂ into PbI₂ (Xiao 2020). From WS₂ into GaS it is 0.97 eV, against 0.58 for stoichiometric GaS and 0.92 for a sulphur-poor film (Lu 2021). The least change below is a guess from those misses. No binding energy was checked.", "properties": {"barrier for electrons": {"bar": "unchecked", "least_change_taken_as_resolved": "0.6 eV"}}, "failed": {"barrier for holes": "an error in a change of 1.12 eV, against a bar of 0.35 and 1.07 for predicting no change, mostly through three doubtful measurements among nine"}}, "caution": "Some of these results are doubtful; see the notes after them.", "first": {"name": "BiBrTe", "formula": "BiTeBr", "structure_type": "octahedra, like CdI₂", "edges_against_the_facing_vacuum_eV": {"r2SCAN": {"valence": -5.971, "conduction": -3.974}, "HSE06": {"valence": -6.179, "conduction": -3.907}, "HSE06_with_spin_orbit_shift": {"valence": -5.849, "conduction": -4.624}}, "edges_in_this_cell's_zone": ["0.24 Å⁻¹ from Γ", "Γ"], "gap_eV": 1.226, "least_direct_gap_eV": 1.325, "vacuum_rise_from_far_to_facing_side_eV": -1.069, "before_relaxing": {"symbols": ["Br", "Bi", "Te"], "cell": [[4.0326, 0.0, 0.0], [-2.0163, 3.492334, 0.0], [0.0, 0.0, 17.483081]], "positions": [[0.0, 2.328223, 7.0], [0.0, 0.0, 8.591157], [2.0163, 1.164111, 10.483081]]}, "relaxed": {"symbols": ["Br", "Bi", "Te"], "cell": [[4.280194, 0.0, 0.0], [-2.140097, 3.706757, 0.0], [0.0, 0.0, 17.579722]], "positions": [[-0.0, 2.471171, 7.0], [-0.0, 0.0, 8.828595], [2.140097, 1.235586, 10.579722]]}}, "second": {"name": "Sb2Te3", "formula": "Sb2Te3", "structure_type": "five planes, like Bi₂Te₃", "edges_against_the_facing_vacuum_eV": {"r2SCAN": {"valence": -5.108, "conduction": -4.169}, "HSE06": {"valence": -5.252, "conduction": -4.156}, "HSE06_with_spin_orbit_shift": {"valence": -5.186, "conduction": -4.468}}, "edges_in_this_cell's_zone": ["0.35 Å⁻¹ from Γ", "Γ"], "gap_eV": 0.718, "least_direct_gap_eV": 0.953, "vacuum_rise_from_far_to_facing_side_eV": 0.0, "before_relaxing": {"symbols": ["Te", "Sb", "Te", "Sb", "Te"], "cell": [[4.245, 0.0, 0.0], [-2.1225, 3.676278, 0.0], [0.0, 0.0, 19.66]], "positions": [[0.0, 0.0, 7.0], [0.0, 2.450852, 8.415], [2.1225, 1.225426, 9.83], [0.0, 0.0, 11.245], [0.0, 2.450852, 12.66]]}, "relaxed": {"symbols": ["Te", "Sb", "Te", "Sb", "Te"], "cell": [[4.262789, 0.0, 0.0], [-2.131394, 3.691684, 0.0], [0.0, 0.0, 21.381159]], "positions": [[0.0, 0.0, 7.0], [0.0, 2.461122, 8.701821], [2.131394, 1.230561, 10.690579], [-0.0, 0.0, 12.679337], [0.0, 2.461122, 14.381159]]}}, "alignment": "type II, with electrons in BiBrTe and holes in Sb₂Te₃, 0.56 eV apart", "barriers_from_first_into_second_eV": {"electron": 0.16, "hole": -0.668}, "stack": {"principal_strains": [[-0.002, -0.002], [0.002, 0.002]], "spacing_A": 3.657, "rigid_binding_meV_per_A2": 12.87, "rise_of_second_sheet_by_the_dipole_eV": 0.005, "before_relaxing": {"symbols": ["Br", "Bi", "Te", "Br", "Bi", "Te", "Br", "Bi", "Te", "Br", "Bi", "Te", "Br", "Bi", "Te", "Br", "Bi", "Te", "Br", "Bi", "Te", "Te", "Sb", "Te", "Sb", "Te", "Te", "Sb", "Te", "Sb", "Te", "Te", "Sb", "Te", "Sb", "Te", "Te", "Sb", "Te", "Sb", "Te", "Te", "Sb", "Te", "Sb", "Te", "Te", "Sb", "Te", "Sb", "Te", "Te", "Sb", "Te", "Sb", "Te"], "cell": [[11.301328, 0.0, 0.0], [5.650664, 9.787238, 0.0], [0.0, 0.0, 28.542881]], "positions": [[11.301327, 6.524825, 7.0], [9.686852, 8.389061, 8.828595], [8.879615, 6.058766, 10.579722], [4.036188, 5.126649, 7.0], [13.723041, 6.990884, 8.828595], [12.915803, 4.660589, 10.579722], [8.072377, 3.728472, 7.0], [6.457901, 5.592707, 8.828595], [5.650664, 3.262412, 10.579722], [12.108565, 2.330295, 7.0], [10.49409, 4.19453, 8.828595], [9.686852, 1.864236, 10.579722], [4.843426, 0.932118, 7.0], [3.228951, 2.796354, 8.828595], [2.421713, 0.466059, 10.579722], [14.530278, 9.321179, 7.0], [7.265139, 1.398177, 8.828595], [12.108565, 8.85512, 10.579722], [7.265139, 7.923002, 7.0], [0.0, 0.0, 8.828595], [4.843426, 7.456943, 10.579722], [13.225803, 8.559061, 21.542881], [14.033041, 6.228767, 19.84106], [11.611328, 6.694826, 17.852302], [13.225803, 8.559061, 15.863544], [14.033041, 6.228767, 14.161722], [9.189614, 7.160884, 21.542881], [9.996852, 4.83059, 19.84106], [7.57514, 5.296649, 17.852302], [9.189614, 7.160884, 15.863544], [9.996852, 4.83059, 14.161722], [12.418565, 4.36453, 21.542881], [1.924475, 2.034237, 19.84106], [10.80409, 2.500295, 17.852302], [12.418565, 4.36453, 15.863544], [1.924475, 2.034237, 14.161722], [5.153426, 5.762707, 21.542881], [5.960664, 3.432413, 19.84106], [3.538951, 3.898472, 17.852302], [5.153426, 5.762707, 15.863544], [5.960664, 3.432413, 14.161722], [8.382377, 2.966354, 21.542881], [9.189615, 0.63606, 19.84106], [6.767902, 1.102118, 17.852302], [8.382377, 2.966354, 15.863544], [9.189615, 0.63606, 14.161722], [4.346188, 1.568177, 21.542881], [10.80409, 9.025121, 19.84106], [8.382377, 9.491179, 17.852302], [4.346188, 1.568177, 15.863544], [10.80409, 9.025121, 14.161722], [0.31, 0.17, 21.542881], [6.767902, 7.626944, 19.84106], [15.647517, 8.093003, 17.852302], [0.31, 0.17, 15.863544], [6.767902, 7.626944, 14.161722]]}, "relaxed": {"symbols": ["Br", "Bi", "Te", "Br", "Bi", "Te", "Br", "Bi", "Te", "Br", "Bi", "Te", "Br", "Bi", "Te", "Br", "Bi", "Te", "Br", "Bi", "Te", "Te", "Sb", "Te", "Sb", "Te", "Te", "Sb", "Te", "Sb", "Te", "Te", "Sb", "Te", "Sb", "Te", "Te", "Sb", "Te", "Sb", "Te", "Te", "Sb", "Te", "Sb", "Te", "Te", "Sb", "Te", "Sb", "Te", "Te", "Sb", "Te", "Sb", "Te"], "cell": [[11.301328, 0.0, 0.0], [5.650664, 9.787238, 0.0], [0.0, 0.0, 28.633873]], "positions": [[11.302007, 6.52612, 7.0], [9.685396, 8.388223, 8.837061], [8.876199, 6.062278, 10.602364], [4.035916, 5.12382, 7.003616], [13.723306, 6.990999, 8.837671], [12.912919, 4.658193, 10.605818], [8.070554, 3.730051, 7.003645], [6.457933, 5.59567, 8.834099], [5.645544, 3.259611, 10.575957], [12.106417, 2.329278, 7.004447], [10.49547, 4.194529, 8.837082], [9.690777, 1.874581, 10.596783], [4.845254, 0.93166, 7.004054], [3.226605, 2.796066, 8.833546], [2.425228, 0.45924, 10.602893], [14.531864, 9.321763, 7.004754], [7.26657, 1.396773, 8.830935], [12.117859, 8.853151, 10.59618], [7.265101, 7.92376, 7.00605], [0.000559, -0.000535, 8.838779], [4.838389, 7.457167, 10.605977], [13.224444, 8.559578, 21.633465], [14.031341, 6.227863, 19.940275], [11.609902, 6.69476, 17.950265], [13.229969, 8.559181, 15.955391], [14.033539, 6.231476, 14.24758], [9.188629, 7.160226, 21.633509], [9.998014, 4.832099, 19.939258], [7.575241, 5.294571, 17.944769], [9.187642, 7.163293, 15.955044], [10.004085, 4.824952, 14.250615], [12.419353, 4.36446, 21.633459], [1.924063, 2.03499, 19.94155], [10.80542, 2.498966, 17.945266], [12.418036, 4.362645, 15.951994], [1.920705, 2.044541, 14.250332], [5.154025, 5.76376, 21.633509], [5.959703, 3.432236, 19.939797], [3.541142, 3.899897, 17.946788], [5.153258, 5.765241, 15.960069], [5.967241, 3.435627, 14.27798], [8.382801, 2.965002, 21.633873], [9.189584, 0.637476, 19.941338], [6.766586, 1.102715, 17.945358], [8.383052, 2.967667, 15.962098], [9.183092, 0.623924, 14.256136], [4.345902, 1.568559, 21.633602], [10.806082, 9.023467, 19.940149], [8.382055, 9.491083, 17.941751], [4.343915, 1.565378, 15.962726], [10.793324, 9.026456, 14.25731], [0.310139, 0.169514, 21.633509], [6.768244, 7.626156, 19.94335], [15.647008, 8.094651, 17.942313], [0.310516, 0.1685, 15.957297], [6.774526, 7.627305, 14.246092]]}}, "notes_on_the_results": {"warnings": ["One barrier is too near zero for this method to settle the type of alignment."]}, "run_times": ["HSE06 bands of a free sheet in our DFT code, on 12×12 k-points (3 atoms): 24 s on 16 vCPUs (Intel Xeon).", "HSE06 bands of a free sheet with spin–orbit coupling in our DFT code, on 12×12 k-points (3 atoms): 322 s on 16 vCPUs (AMD EPYC).", "r²SCAN bands of a free sheet with spin–orbit coupling in our DFT code, on 24×24 k-points (3 atoms): 55 s on 16 vCPUs (Intel Xeon).", "single point in r²SCAN+rVV10, in our DFT code, 3 runs (21 to 56 atoms): 22 to 81 s each on 8 vCPUs (AMD EPYC, Intel Xeon)."]}